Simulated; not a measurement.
{"formula": "Cs2CuCl4", "space_group": "Pnma", "property": "relaxed structure and ground state", "method": {"name": "optB86b-vdW", "program": "VASP 6.6.1", "in_general": "The crystal is relaxed with density functional theory in VASP, a plane-wave PAW code, using optB86b-vdW, a nonlocal van der Waals functional, with spin. DFT starts from a learned potential's guess (PET-MAD or PET-OMat) where that lies near the starting structure, and from the starting structure too where the guess goes far. A few collinear magnetic orders are tried wherever a moment survives, and the relaxation keeps the starting symmetry unless such an order lowers it. All this is at 0 K, for perfectly ordered crystals, without zero-point energy, spin–orbit coupling or a Hubbard U. VASP gives the energies, forces and stresses, and our own optimiser moves the atoms and the cell, with the stress corrected for the finite cutoff."}, "caution": "Some of these results are doubtful; see the notes after them.", "structure": {"cell": {"a": 9.707, "b": 7.495, "c": 12.215}, "sites": [["Cs", "4c", 0.01, 0.25, 0.169], ["Cs", "4c", 0.1312, 0.25, 0.6058], ["Cu", "4c", 0.2298, 0.25, 0.919], ["Cl", "4c", 0.0016, 0.25, 0.8777], ["Cl", "4c", 0.3501, 0.25, 0.0772], ["Cl", "8d", 0.208, 0.0191, 0.3579]], "relaxed_in": "optB86b-vdW", "starting_structure": "a measured one from the Crystallography Open Database", "before_relaxation": {"space_group": "Pnma", "cell": {"a": 9.76, "b": 7.609, "c": 12.397}, "sites": [["Cs", "4c", 0.0056, 0.25, 0.1748], ["Cs", "4c", 0.134, 0.25, 0.6032], ["Cu", "4c", 0.2305, 0.25, 0.9181], ["Cl", "4c", 0.0054, 0.25, 0.8812], ["Cl", "4c", 0.343, 0.25, 0.0751], ["Cl", "8d", 0.2063, 0.0112, 0.3556]]}}, "values": {"volume_Å3_per_atom": 31.74, "density_g_per_cm3": 3.52, "formation_energy_eV_per_atom": -1.591, "band_gap_eV": 0.3, "least_direct_gap_eV": 0.3, "magnetic_order": "antiferromagnetic", "net_spin_moment_μB_per_formula_unit": 0.0, "largest_atomic_spin_moment_μB": 0.49}, "measured": ["Measured at an unlisted temperature: a = 9.760 Å, b = 7.609 Å and c = 12.397 Å (McGinnety, Journal of the American Chemical Society 94, 8406, 1972; COD 4124510). The relaxed volume is 3.5% smaller. In the measured cell, the relaxed fractional coordinates put every atom within 0.09 Å of its measured place."], "notes_on_the_results": {"notes": ["Relaxed Cs₂CuCl₄: space group Pnma, 28 atoms in the primitive cell, 31.74 Å³ per atom, 3.52 g/cm³", "Neighbours: Cs1 has 9 Cl at 3.42 to 3.79 Å and 1 Cu at 3.73 Å. Cs2 has 11 Cl at 3.53 to 4.00 Å and 2 Cu at 3.91 and 3.94 Å. Cu has 4 Cl (2 at 2.23, 1 at 2.26 and 1 at 2.27 Å) [CuCl₄, with angles of 98, 101, 129 and 134°]. Cl1 has 1 Cu at 2.27 Å and 5 Cs at 3.55 to 3.79 Å. Cl2 has 1 Cu at 2.26 Å and 5 Cs at 3.47 to 3.77 Å. Cl3 has 1 Cu at 2.23 Å and 5 Cs at 3.42 to 4.00 Å.", "DFT ends in this structure both from the starting structure and from a learned potential's guess.", "Formation energy: −1.591 eV per atom, from bcc Cs (space group Im-3m), fcc Cu (space group Fm-3m) and Cl₂ molecules.", "Magnetism: undecided, since the lowest states are too close to rank with confidence. One has a net moment of 0.5 μB per formula unit, and the results here are for another, which is antiferromagnetic, with no net moment. Spins are opposed in all of the Cu–Cu pairs at 6.15 Å and in none at 6.37 Å. The spins form alternating (010) layers, 3.7 Å apart. The moments within atomic spheres, whose radii are about 0.4 of each atom's shortest bond and so grow with it, are Cu ±0.49, Cl1 ±0.08, Cl2 ±0.09, Cl3 ±0.09 μB. With these spins parallel, the net moment is 1.00 μB per formula unit, which counts the spin outside the spheres too.", "This is the lowest state found from 11 collinear starts. On the structure relaxed from parallel spins, rougher runs with fewer k-points give the states these energies in meV per Cu, by the share of Cu–Cu pairs that are opposed: half at 6.15 Å, all at 6.37 Å and all at 7.50 Å, −1.7; half at 6.15 Å, half at 6.37 Å and all at 7.50 Å, −1.6; half at 6.15 Å, none at 6.37 Å and all at 7.50 Å, −1.5; this order (all at 6.15 Å, none at 6.37 Å and none at 7.50 Å), −1.0; parallel, 0. With the full k-points, and relaxed only where that promised a gain, this state lies 1.0 meV per Cu below parallel spins. Relaxing this order promised next to no gain, so its structure is the one to which the parallel start relaxed. The order that is lowest in the list has no final run to set against this one, so the pattern of the opposed spins is in doubt. The gap depends on the order: in optB86b-vdW and on the same k-points, the other state, with a net moment of 0.5 μB per formula unit, has a gap that is 0.06 eV narrower. In the rougher runs, an opposed order at −1.6 meV per Cu has a gap in optB86b-vdW that is 0.20 eV wider than parallel spins'. The list leaves out further states, from −0.9 up.", "Band gap (optB86b-vdW): 0.30 eV, direct, at Γ. The valence bands are as high at the zone-boundary point k = (0, 0, 0.5), to within 0.01 eV. Here k is in the reciprocal axes of the conventional cell."], "on_the_method": {"caveats": ["Relaxing this order promised next to no gain, so its structure is the one to which the parallel start relaxed. The order that is lowest in the list has no final run to set against this one, so the pattern of the opposed spins is in doubt."]}}, "run_times": {"this_calculation": ["The learned potential PET-MAD, first guess at the structure, which DFT may not use (28 atoms): 10 s on 4 vCPUs (AMD EPYC).", "VASP, optB86b-vdW single point, 20 runs: from 1.7 min (28 atoms, 12 k-points, light settings) to 16 min (56 atoms, 8 k-points, spin-polarised, light settings) on 32 vCPUs, summing to 2.3 h.", "The learned potential PET-OMat, finite-difference Hessian to precondition DFT's relaxation, 2 runs (28 atoms): 14 to 15 s each on 4 vCPUs (AMD EPYC).", "VASP, optB86b-vdW relaxation, 2 runs (28 atoms, spin-polarised): 14 min (8 k-points, 4 steps) and 33 min (24 k-points, 8 steps) on 32 vCPUs (AMD EPYC).", "VASP, optB86b-vdW single point with band energies (28 atoms, 24 k-points, bands at 72 k-points, spin-polarised): 23 min on 32 vCPUs (AMD EPYC).", "Together these used 109 vCPU-hours."]}}